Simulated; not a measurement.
{"formula": "C24H28O11S2", "space_group": "C2", "property": "band gap", "method": {"name": "HSE06, without phonons or spin–orbit coupling, but for the values that name the coupling", "program": "dft", "known_error": "In our tests on crystals of molecules or rare-gas atoms, HSE06's gap was 2 to 4.6 eV narrower than our G₀W₀'s and 3.8 narrower than one measured band gap, though 0.3 above one edge of absorption."}, "notes": ["HSE06's band edges were sought on its k-mesh, at points where the ground state's bands lie at or near their edges, and where its own levels pointed to a narrower gap. So a place that symmetry doesn't fix is usually taken from those bands, and is only rough.", "Coordinates of k are in the reciprocal axes of the conventional cell."], "values": {"band_gap_eV": 5.13, "gap_type": "indirect", "valence_top_at": "zone-boundary point k = (1, 0, −0.5)", "conduction_bottom_at": "near k = (0.08, 0.43, 0.42)", "least_direct_gap_eV": 5.24, "least_direct_gap_at": "near k = (1, 0.33, 0)", "band_gap_with_spin_orbit_eV": 5.12}, "structure": {"cell": {"a": 15.325, "b": 5.551, "c": 14.696, "beta": 91.5}, "sites": [["C", "4c", 0.0477, 0, 0.0163], ["C", "4c", 0.0496, 0.7215, 0.1492], ["C", "4c", 0.0629, 0.7409, 0.048], ["C", "4c", 0.1005, 0.1275, 0.5506], ["C", "4c", 0.1512, 0.4748, 0.3232], ["C", "4c", 0.1711, 0.1879, 0.9528], ["C", "4c", 0.1634, 0.6907, 0.3701], ["C", "4c", 0.1858, 0.0783, 0.5987], ["C", "4c", 0.2129, 0.2484, 0.8649], ["C", "4c", 0.1992, 0.866, 0.6484], ["C", "4c", 0.2197, 0.3133, 0.3126], ["C", "4c", 0.245, 0.7408, 0.4084], ["H", "4c", -0.0139, 0.7899, 0.1684], ["H", "4c", 0.0516, -0.0053, 0.5685], ["H", "4c", 0.0601, 0.1343, 0.0691], ["H", "4c", 0.1087, 0.1235, 0.4768], ["H", "4c", 0.0761, 0.3064, 0.5672], ["H", "4c", 0.1005, 0.8199, 0.1869], ["H", "4c", 0.1281, 0.6779, 0.0309], ["H", "4c", 0.1092, 0.8145, 0.3763], ["H", "4c", 0.1456, 0.7407, 0.6557], ["H", "4c", 0.1644, 0.2656, 0.8096], ["H", "4c", 0.2505, 0.4135, 0.8739], ["H", "4c", 0.2091, 0.1471, 0.2752], ["H", "4c", 0.2448, 0.4069, 0.554], ["H", "4c", 0.2434, 0.6, 0.1518], ["O", "2a", 0, 0.5943, 0], ["O", "4c", 0.0159, 0.5572, 0.683], ["O", "4c", 0.0367, 0.1469, 0.2782], ["O", "4c", 0.0547, 0.4671, 0.1723], ["O", "4c", 0.0984, 0.0545, 0.9382], ["O", "4c", 0.1978, 0.2472, 0.0277], ["S", "4c", 0.0479, 0.403, 0.2771]], "relaxed_in": "r²SCAN+rVV10", "starting_structure": "a measured one from the Crystallography Open Database"}, "ground_state": {"method": "r²SCAN+rVV10", "program": "dft", "energy_above_hull_meV_per_atom": 218, "band_gap_eV": 4.27, "magnetic_order": "none"}, "notes_on_the_results": {"notes": ["The gap with spin–orbit coupling is HSE06's, less the 0.01 eV that the coupling takes from the gap in r²SCAN on this structure.", "The remaining notes are on the crystal's structure and ground state.", "Its volume ends 7% smaller than in the measured structure from which it began. The calculation leaves out thermal and zero-point expansion."]}, "run_times": {"this_property": ["HSE06 single point with band energies (65 atoms, 12 k-points, bands at 5 k-points): 48 s on 16 vCPUs (AMD EPYC).", "r²SCAN single point, 2 runs (65 atoms): 15 s (16 k-points) and 35 s (80 k-points) on 16 vCPUs (Intel Xeon).", "r²SCAN single point with band energies, 2 runs (65 atoms, 16 k-points): 20 s (bands at 23 k-points) and 32 s (bands at 38 k-points) on 16 vCPUs (AMD EPYC).", "r²SCAN+SOC single point with band energies (65 atoms, 16 k-points, with a search for the band edges over many further k-points): 3.0 min on 16 vCPUs (Intel Xeon).", "Together these used 87 vCPU-minutes.", "Of these, the runs added for a study of the band edges with spin–orbit coupling (methods run: r²SCAN, r²SCAN+SOC) used 74 vCPU-minutes.", "A calculation may also rest on runs that weren't added for it."]}}